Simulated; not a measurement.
{"formula": "LiPaBr6", "space_group": "C2", "property": "electric field gradients and quadrupole couplings", "method": {"name": "r²SCAN+rVV10", "program": "dft", "known_error": "In our tests on 74 crystals, 83 quadrupole couplings of various elements lay typically 10% from the measured ones, and within 25% four times in five, though small ones can be far off."}, "notes": ["The gradients are for atoms at rest. Vzz is the tensor's principal value of largest size. A coupling is the size of eQVzz/h, for the isotope's tabulated quadrupole moment Q (Stone, IAEA, INDC(NDS)-0833, 2021). A site's number counts its element's sites in the structure's order. The gradients are calculated with harder PAW data than usual, which can change the gradients at elements other than Pa by about a tenth.", "Spin–orbit coupling is left out, which can move the gradients at and beside Pa. In our tests it moved some heavy elements' by next to nothing, and Bi's in Bi₂Se₃ by over half.", "The remaining notes are on the crystal's structure and ground state.", "Few compounds of Pa have been made, so a missing competing phase is likelier than usual.", "Where empty 5f levels set the gap, that in r²SCAN+rVV10 can be far narrower than a hybrid functional's, and we haven't tested it against measurement.", "With spin–orbit coupling a gap in r²SCAN+rVV10 is usually too narrow, so it needn't be nearer the real one than the gap without."], "caution": "Some of these results are doubtful; see the notes after them.", "values": {"sites": {"Li": {"Vzz_1e21_V_per_m2": -0.043, "asymmetry": 0.37, "isotope": "7Li", "quadrupole_coupling_size_MHz": 0.042, "highest_NQR_line_MHz": 0.021}, "Pa": {"Vzz_1e21_V_per_m2": -3.0, "asymmetry": 0.47, "Vzz_axis": "at 58° to its shortest bond (to Br)"}, "Br1": {"Vzz_1e21_V_per_m2": 8.24, "asymmetry": 1.0, "isotope": "79Br", "quadrupole_coupling_size_MHz": 61.5, "highest_NQR_line_MHz": 35.5}, "Br2": {"Vzz_1e21_V_per_m2": 12.0, "asymmetry": 0.08, "isotope": "79Br", "quadrupole_coupling_size_MHz": 89.7, "highest_NQR_line_MHz": 44.9}, "Br3": {"Vzz_1e21_V_per_m2": 7.59, "asymmetry": 0.89, "isotope": "79Br", "quadrupole_coupling_size_MHz": 56.7, "highest_NQR_line_MHz": 31.9}}}, "structure": {"cell": {"a": 6.79, "b": 11.656, "c": 6.761, "beta": 110.17}, "sites": [["Li", "2a", 0, 0, 0], ["Pa", "2b", 0, 0.1599, 0.5], ["Br", "4c", 0.2376, 0.9941, 0.7563], ["Br", "4c", 0.2457, 0.3214, 0.7505], ["Br", "4c", 0.2478, 0.1545, 0.2599]], "relaxed_in": "r²SCAN+rVV10", "starting_structure": "a guess, made by putting other elements into another crystal's structure, and relaxing or resizing it with learned potentials"}, "ground_state": {"method": "r²SCAN+rVV10", "program": "dft", "energy_above_hull_meV_per_atom": 0, "magnetic_order": "none"}, "notes_on_the_results": {"notes": ["Where the asymmetry is near 1, Vzz's sign and axis say little.", "The remaining notes are on the crystal's structure and ground state.", "The crystal's relaxation moved far from the starting structure.", "The crystal's strongest bonds, judged by their lengths, formed chains before its relaxation, and now form a three-dimensional network."]}, "run_times": {"this_property": ["r²SCAN+rVV10 single point with electric field gradients (8 atoms, 180 k-points, 800 eV cutoff): 5.7 min on 4 vCPUs (Intel Xeon)."]}}